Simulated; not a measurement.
{"formula": "Ba3Zn8Al3", "space_group": "Immm", "property": "optical response and colour of a metal", "method": {"name": "r²SCAN", "program": "dft", "known_error": "In our tests on 21 metals, its reflectance near 633 nm missed the measured one by 4 percentage points in the median, but by 19 to 28 in copper, TiN and AuAl₂, and in an earlier test by 38 in VN."}, "notes": ["The spectrum is that of independent particles, without local fields or spin–orbit coupling. The free electrons' damping isn't calculated, but taken as 0.1 eV. The transitions between bands are smeared by 0.1 eV, and their lifetimes, which would smooth peaks and dips, are left out.", "A reflectance is a flat surface's at normal incidence, and the colour is that of its mirror reflection in daylight. They and ε are means over polarisations. The film is free-standing and has that mean ε, and the sunlight is AM1.5G. The sphere is far smaller than the wavelength, and a value for a range is a mean over photon energy.", "The lowest plasmon is taken as the first energy at which ε₁ rises through zero with an ε₂ under 2, or under 5 if that zero is sharp. The strongest peak of energy loss can lie far higher. Over 8 eV ε₁ often grazes zero, so the plasmon can be many eV wide, and another zero could have counted. Its energy hasn't been tested against measurement."], "caution": "The crystal's structure or ground state is in some doubt; see the notes after the results.", "structure": {"cell": {"a": 4.328, "b": 11.278, "c": 12.905}, "sites": [["Ba", "2a", 0, 0, 0], ["Ba", "4i", 0, 0, 0.2824], ["Zn", "8l", 0, 0.2941, 0.1164], ["Zn", "8l", 0, 0.3059, 0.3218], ["Al", "2d", 0.5, 0, 0.5], ["Al", "4h", 0, 0.1864, 0.5]], "relaxed_in": "r²SCAN", "starting_structure": "a guess, made by putting other elements into a known structure and scaling its cell"}, "values": {"unscreened_plasma_energy_of_free_electrons_eV": 3.62, "least_unscreened_plasma_energy_over_polarisations_eV": 2.77, "polarisation_of_plasmon_and_onset": "along a", "lowest_plasmon_eV": 10.51, "interband_onset_eV": null, "reflectance_percent": {"450 nm": 61, "550 nm": 64, "633 nm": 61, "650 nm": 61}, "permittivity_at_633_nm": {"ε1": -4.7, "ε2": 25}, "interband_ε2": {"0.5 eV": 73, "0.75 eV": 47, "1 eV": 32, "1.25 eV": 30, "1.5 eV": 30, "2 eV": 25, "3 eV": 12, "5 eV": 4.2}, "plasmonic_quality_−ε1/ε2_at_633_nm": 0.19, "colour_CIELAB": {"L*": 84, "a*": -2, "b*": 2, "C*": 2}, "sunlight_absorbed_by_an_opaque_piece_percent": 36, "daylight_through_a_10_nm_film_percent": 19, "width_of_hyperbolic_range_eV": 0.0, "absorption_of_a_small_sphere_in_water_um2_per_um3": {"400 to 700 nm": 15, "700 to 1350 nm": 4.8}, "mean_interband_ε2_from_800_to_2500_nm": 40}, "ground_state": {"method": "r²SCAN", "program": "dft", "energy_above_hull_meV_per_atom": 80, "magnetic_order": "none"}, "notes_on_the_results": {"notes": ["The free electrons' plasma energy is 3.62 eV (4.5 along a, 3.4 along b and 2.8 along c). The plasmon is given for light polarised along a, where the crystal conducts best. With the transitions between bands, the lowest plasmon lies at 10.51 eV, where that polarisation's ε₁ rises through zero and ε₂, with the free electrons' part, is 0.52.", "For light polarised along a, the ε₂ of the transitions between bands is already over 1 at 0.3 eV, the lowest energy that is looked at, so no onset is given. A clear window, in which it stays under 1 just above the plasmon, is looked for only where the plasmon lies under 5 eV.", "At 633 nm, depending on the polarisation, it reflects 65% along a, 58% along b and 60% along c, a contrast of 7 points.", "The absorption of a small sphere of it in water has no strong, clear peak between 0.5 and 5 eV, but rises to 124 μm² per μm³ by 5 eV. The sphere's plasmon needs ε₁ near −3.5 and a small ε₂.", "From 1.09 eV to 1.26 eV, ε₁ is negative for one polarisation and positive for another, and that is the widest of several such stretches. But to count as hyperbolic it has to be larger in size than ε₂ in both, and no such range is 0.05 eV wide. Within that stretch it comes nearest at 1.16 eV, where ε is −5.8 + 29i along a, −4.0 + 24i along b and 0.73 + 39i along c.", "The remaining notes are on the crystal's structure and ground state.", "The crystal's relaxation moved far from the starting structure."]}, "run_times": {"this_property": ["r²SCAN single point with independent-particle optics (14 atoms, 192 k-points, 174 bands, k·p interpolation between the k-points): 2.9 min on 4 vCPUs (AMD EPYC)."]}}